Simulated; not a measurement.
{"formula": "CsLu7S11", "space_group": "Cmce", "property": "the gap and the moments in a hybrid functional", "method": {"name": "a hybrid functional, starting from the crystal as relaxed in r²SCAN+rVV10", "program": "dft", "settings": {"hybrid": "B3LYP"}, "run_in": "B3LYP", "as_run": ["The DFT code calculated the crystal as relaxed in r²SCAN+rVV10, with no atom moved, in B3LYP, which has 20% exact exchange at every range, with parameters fitted to molecules."], "in_general": "Bands and any moments are made self-consistent in the hybrid from the ground state's magnetic order, with atoms held and without spin–orbit coupling. The less a crystal screens, the more exact exchange it needs. In our tests against 125 nonmagnetic solids' measured gaps, HSE06 was mostly nearer where PBE0 gave under 5 eV, which averaged 0.5 too wide. PBE0 was nearer above. Beyond 6.5 eV both fell short. The DFT code gives the levels and the moments, and our own scripts find the band edges among them."}, "notes": ["The DFT code calculated the crystal as relaxed in r²SCAN+rVV10, with no atom moved, in B3LYP, which has 20% exact exchange at every range, with parameters fitted to molecules."], "values": {"band_gap_by_B3LYP_in_eV": 3.21}, "structure": {"cell": {"a": 15.157, "b": 13.294, "c": 18.701}, "sites": [["Cs", "8f", 0, 0.0884, 0.0921], ["Lu", "8c", 0.25, 0.25, 0], ["Lu", "8d", 0.3764, 0, 0], ["Lu", "8f", 0, 0.0964, 0.6755], ["Lu", "16g", 0.127, 0.1742, 0.3269], ["Lu", "16g", 0.2434, 0.0797, 0.8409], ["S", "8e", 0.25, 0.2628, 0.25], ["S", "8f", 0, 0.0742, 0.4097], ["S", "8f", 0, 0.2377, 0.2464], ["S", "16g", 0.1263, 0.1612, 0.5824], ["S", "16g", 0.1277, 0.1727, 0.9166], ["S", "16g", 0.1294, 0.002, 0.7453], ["S", "16g", 0.2447, 0.0861, 0.4175]], "relaxed_in": "r²SCAN+rVV10", "starting_structure": "a measured one from the Crystallography Open Database"}, "notes_on_the_results": {"notes": ["Band gap (B3LYP): 3.21 eV, indirect, from Γ to the zone-boundary point k = (1, 0, 0). The least direct gap is 3.29 eV, at the zone-boundary point k = (1, 0, 0). r²SCAN+rVV10's own gap is 2.16 eV, and its least direct gap is 2.25 eV. Here k is in the reciprocal axes of the conventional cell."]}, "run_times": {"this_calculation": ["B3LYP single point (76 atoms, 4 k-points): 64 s on 32 vCPUs (AMD EPYC)."]}}